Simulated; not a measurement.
{"formula": "TiWTc", "space_group": "Cmcm", "property": "Bader charges", "method": {"name": "r²SCAN, with Bader's analysis of the density", "program": "our DFT code", "known_error": "In our tests on over 100 crystals, our DFT code's and VASP's mean charges of an element differed by 0.01 e in the median, and by about 0.3 e at most, in perchlorates, where our DFT code's match a calculation with all the electrons."}, "notes": ["A Bader charge is not an oxidation state: in a salt it's usually smaller, and in an alloy it also counts how the atoms share the space.", "Our own script averages the atoms' charges, and gives any maximum of the density on a bond between two like atoms of a non-metal or metalloid to those atoms.", "Electrons between the atoms, as in an electride, count as an atom's unless the density has a maximum there.", "The values leave out spin–orbit coupling."], "values": {"mean_charges_e": {"Ti": 1.33, "W": -0.21, "Tc": -1.12}, "mean_basin_volumes_Å3": {"Ti": 9.6, "W": 17.0, "Tc": 19.1}}, "structure": {"cell": {"a": 3.114, "b": 13.465, "c": 4.361}, "sites": [["Ti", "4c", 0, 0.0795, 0.25], ["W", "4c", 0, 0.7552, 0.25], ["Tc", "4c", 0, 0.4145, 0.25]], "relaxed_in": "r²SCAN", "starting_structure": "a calculated one from the Open Quantum Materials Database"}, "ground_state": {"method": "r²SCAN", "program": "our DFT code", "energy_above_hull_meV_per_atom": 0, "magnetic_order": "none"}, "run_times": {"this_property": ["Our DFT code, r²SCAN single point with Bader charges (6 atoms, 972 k-points): 59 s on 4 vCPUs (Intel Xeon)."]}}